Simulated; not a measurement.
{"formula": "SrRhO2", "space_group": "Cmcm", "property": "magnetic ground state among collinear orders", "method": {"name": "r²SCAN", "program": "dft", "known_error": "On oxides and halides that come out as metals without a U in our tests, it told rightly whether a magnet has a net moment or is an antiferromagnet in 25 of 44, and gave moments to 32 of 38 that have no magnetic order. Its competing phases and elements may have used any of our builds. Put on one zero, their energies agreed within 0.13 meV per atom in nine of ten, but about one magnetic run in fifty ended in another state."}, "notes": ["The moments are spins alone, and a site's is that within a sphere whose radius is about 0.4 of its atom's shortest bond.", "Without a U, r²SCAN can turn an insulating oxide or halide with moments into a metal.", "r²SCAN can give a metal moments that are too large, or that the real one lacks, and can choose the wrong order."], "caution": "Some of these results are doubtful; see the notes after them.", "values": {"magnetic_order": "ferromagnetic", "kind_of_order_is_decided_in_this_method": false, "net_moment_μB_per_formula_unit": 0.36, "magnetisation_T": 0.069, "site_moments_μB": {"Rh": 0.19, "O": 0.06}, "spin_polarisation_at_fermi_level_percent": -65, "list_of_orders": [{"order": "spins opposed in none of the Rh–Rh pairs at 2.49 Å and all at 5.16 Å", "energy_meV_per_magnetic_atom": -1.2}, {"order": "spins opposed in none of the Rh–Rh pairs at 2.49 Å and 3/4 at 5.16 Å", "energy_meV_per_magnetic_atom": -1.0}, {"order": "spins opposed in none of the Rh–Rh pairs at 2.49 Å and half at 5.16 Å", "energy_meV_per_magnetic_atom": -1.0}, {"order": "parallel spins", "energy_meV_per_magnetic_atom": 0}]}, "structure": {"cell": {"a": 5.582, "b": 8.685, "c": 4.989}, "sites": [["Sr", "4c", 0, 0.3492, 0.25], ["Rh", "4a", 0, 0, 0], ["O", "8g", 0.2391, 0.0984, 0.25]], "relaxed_in": "r²SCAN", "starting_structure": "a calculated one from the Alexandria database"}, "ground_state": {"method": "r²SCAN", "program": "dft", "energy_above_hull_meV_per_atom": 80}, "notes_on_the_results": {"notes": ["By their coarse meshes of k-points, the list's energies can be several meV off.", "The polarisation is averaged over about 0.1 eV, and is negative since it favours the minority spin.", "In a separate calculation of its elastic constants at 0 K, a strain lowered the structure's energy, so it came out mechanically unstable. These values are for it undistorted.", "The magnetic order is undecided, since the lowest states are too close to rank with confidence. One of them has opposed spins and no net moment, and the values are for another.", "This is the lowest state found from 11 collinear starts. The list's distances and energies, per Rh, are from rougher runs with fewer k-points, on the structure relaxed from parallel spins. With the full k-points, and relaxed only where that promised a gain, the best other state lies 0.3 meV per Rh higher. The list leaves out further states, from +7.1 up."]}}